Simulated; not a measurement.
{"formula": "PbIBr", "space_group": "Pnma", "property": "infrared spectrum", "method": {"name": "r²SCAN+rVV10, from the harmonic vibrations at Γ and the Born charges, with the response to a field in r²SCAN", "program": "dft", "known_error": "In our tests of r²SCAN on 200 measured infrared and Raman lines of 41 crystals, half of the frequencies were within 1.6% and nine in ten within 7%, soft ones worst, but no intensity was compared with a measurement."}, "notes": ["By symmetry, the optical modes are 6Ag + 3B1g + 6B2g + 3B3g, seen in Raman spectra alone; 5B1u + 2B2u + 5B3u, seen in infrared spectra alone; and 3Au, seen in neither.", "Only a few kinds of bond are examined in naming a mode's motion, so it may also stretch others.", "The lines are at their harmonic, transverse frequencies. Stability away from Γ wasn't calculated. Intensities are areas, averaged over directions and for a mole of the formula as it's written. A relative one has the largest as 100, and is null where symmetry forbids the line. Brackets give the direction of the field that is absorbed. Only the main shares of the kinetic energy are given.", "The values leave out spin–orbit coupling.", "The remaining notes are on the crystal's structure and ground state.", "Without spin–orbit coupling, the gap in r²SCAN+rVV10 of a halide of Tl or Pb is typically about 10% too narrow.", "With spin–orbit coupling a gap in r²SCAN+rVV10 is usually too narrow, so it needn't be nearer the real one than the gap without."], "structure": {"cell": {"a": 8.664, "b": 4.443, "c": 10.485}, "sites": [["Pb", "4c", 0.1639, 0.25, 0.1546], ["I", "4c", 0.0004, 0.25, 0.6708], ["Br", "4c", 0.3428, 0.25, 0.4464]], "relaxed_in": "r²SCAN+rVV10", "starting_structure": "a calculated one from the Materials Project"}, "values": {"infrared_active_lines": 12, "strongest_line_cm-1": 43, "its_intensity_km_per_mol": 183, "total_intensity_km_per_mol": 460, "highest_polar_longitudinal_frequency_cm-1": 145, "lines": [{"frequency_cm-1": 24, "symmetry": "B1g", "relative_intensity": null, "raman_active": true, "kinetic_energy": "Pb 96%"}, {"frequency_cm-1": 27, "symmetry": "Au", "relative_intensity": null, "raman_active": false, "kinetic_energy": "Pb 86%"}, {"frequency_cm-1": 31, "symmetry": "Ag", "relative_intensity": null, "raman_active": true, "kinetic_energy": "Pb 80%, I 18%"}, {"frequency_cm-1": 31, "symmetry": "B3g", "relative_intensity": null, "raman_active": true, "kinetic_energy": "Pb 93%"}, {"frequency_cm-1": 33, "symmetry": "B1u (∥ c)", "relative_intensity": 29, "raman_active": false, "kinetic_energy": "Pb 72%, I 18%", "motion": "stretches Pb–Br"}, {"frequency_cm-1": 34, "symmetry": "B3u (∥ a)", "relative_intensity": 7, "raman_active": false, "kinetic_energy": "Pb 59%, I 27%"}, {"frequency_cm-1": 43, "symmetry": "B2u (∥ b)", "relative_intensity": 100, "raman_active": false, "kinetic_energy": "Pb 49%, I 39%"}, {"frequency_cm-1": 51, "symmetry": "Ag", "relative_intensity": null, "raman_active": true, "kinetic_energy": "Pb 59%, I 36%"}, {"frequency_cm-1": 51, "symmetry": "B2g", "relative_intensity": null, "raman_active": true, "kinetic_energy": "Pb 59%, I 34%"}, {"frequency_cm-1": 55, "symmetry": "B2g", "relative_intensity": null, "raman_active": true, "kinetic_energy": "I 85%"}, {"frequency_cm-1": 57, "symmetry": "Ag", "relative_intensity": null, "raman_active": true, "kinetic_energy": "I 56%, Pb 39%"}, {"frequency_cm-1": 58, "symmetry": "B3u (∥ a)", "relative_intensity": 24, "raman_active": false, "kinetic_energy": "I 69%, Pb 30%"}, {"frequency_cm-1": 61, "symmetry": "B1u (∥ c)", "relative_intensity": 1, "raman_active": false, "kinetic_energy": "I 82%"}, {"frequency_cm-1": 67, "symmetry": "Au", "relative_intensity": null, "raman_active": false, "kinetic_energy": "I 67%, Br 19%"}, {"frequency_cm-1": 68, "symmetry": "B1g", "relative_intensity": null, "raman_active": true, "kinetic_energy": "I 96%"}, {"frequency_cm-1": 78, "symmetry": "B2g", "relative_intensity": null, "raman_active": true, "kinetic_energy": "Pb 90%"}, {"frequency_cm-1": 78, "symmetry": "B3g", "relative_intensity": null, "raman_active": true, "kinetic_energy": "I 93%"}, {"frequency_cm-1": 80, "symmetry": "B1u (∥ c)", "relative_intensity": 27, "raman_active": false, "kinetic_energy": "Pb 43%, Br 32%, I 25%"}, {"frequency_cm-1": 87, "symmetry": "B3u (∥ a)", "relative_intensity": 16, "raman_active": false, "kinetic_energy": "I 62%, Pb 36%"}, {"frequency_cm-1": 88, "symmetry": "Au", "relative_intensity": null, "raman_active": false, "kinetic_energy": "Br 74%, I 25%", "motion": "stretches Pb–Br"}, {"frequency_cm-1": 89, "symmetry": "Ag", "relative_intensity": null, "raman_active": true, "kinetic_energy": "I 80%"}, {"frequency_cm-1": 94, "symmetry": "B2u (∥ b)", "relative_intensity": 3, "raman_active": false, "kinetic_energy": "Br 69%, I 30%"}, {"frequency_cm-1": 101, "symmetry": "B1u (∥ c)", "relative_intensity": 21, "raman_active": false, "kinetic_energy": "Br 74%", "motion": "stretches Pb–Br"}, {"frequency_cm-1": 101, "symmetry": "B3u (∥ a)", "relative_intensity": 14, "raman_active": false, "kinetic_energy": "Br 77%", "motion": "stretches Pb–Br"}, {"frequency_cm-1": 102, "symmetry": "B1g", "relative_intensity": null, "raman_active": true, "kinetic_energy": "Br 99%", "motion": "stretches Pb–Br"}, {"frequency_cm-1": 103, "symmetry": "B3g", "relative_intensity": null, "raman_active": true, "kinetic_energy": "Br 97%", "motion": "stretches Pb–Br"}, {"frequency_cm-1": 103, "symmetry": "Ag", "relative_intensity": null, "raman_active": true, "kinetic_energy": "Br 90%", "motion": "stretches Pb–Br"}, {"frequency_cm-1": 107, "symmetry": "B2g", "relative_intensity": null, "raman_active": true, "kinetic_energy": "Pb 34%, Br 33%, I 33%", "motion": "stretches Pb–Br"}, {"frequency_cm-1": 116, "symmetry": "B2g", "relative_intensity": null, "raman_active": true, "kinetic_energy": "Br 52%, I 42%", "motion": "stretches Pb–Br"}, {"frequency_cm-1": 125, "symmetry": "Ag", "relative_intensity": null, "raman_active": true, "kinetic_energy": "Br 92%", "motion": "stretches Pb–Br"}, {"frequency_cm-1": 128, "symmetry": "B2g", "relative_intensity": null, "raman_active": true, "kinetic_energy": "Br 92%", "motion": "stretches Pb–Br"}, {"frequency_cm-1": 130, "symmetry": "B1u (∥ c)", "relative_intensity": 4, "raman_active": false, "kinetic_energy": "Br 57%, I 30%", "motion": "stretches Pb–Br"}, {"frequency_cm-1": 135, "symmetry": "B3u (∥ a)", "relative_intensity": 7, "raman_active": false, "kinetic_energy": "Br 87%", "motion": "stretches Pb–Br"}]}, "ground_state": {"method": "r²SCAN+rVV10", "program": "dft", "energy_above_hull_meV_per_atom": 0, "magnetic_order": "none"}, "notes_on_the_results": {"notes": ["The Born charges, as means over directions and each element's atoms, are 3.85 for Pb, −1.87 for I and −1.98 for Br. A line's dipole needn't follow from the mean Born charges, since their principal values run from 3.09 to 4.47 for Pb, from −2.62 to −0.75 for I and from −2.46 to −1.62 for Br."]}, "run_times": {"this_property": ["r²SCAN+rVV10 finite-difference Γ-point phonons with their ground state (12 atoms, 40 k-points): 65 s on 16 vCPUs (Intel Xeon).", "r²SCAN DFPT permittivity and Born charges with their ground state (12 atoms, 40 k-points, further k-points of its own for the field's response): 29 s on 4 vCPUs (AMD EPYC 9R05).", "Together these used 19 vCPU-minutes."]}}